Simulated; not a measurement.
{"formula": "AgIn4GaSe8", "space_group": "P-42m", "property": "effective masses", "method": {"name": "r²SCAN+rVV10 without spin–orbit coupling or phonons, as the bare bands' conductivity masses, averaged over each edge's carriers at 300 K", "program": "The DFT code and BoltzTraP2 26.3.1"}, "notes": ["A carrier's mass is the harmonic mean over directions.", "The distance to the next band is the least at one k-point, among the states within 0.1 eV of the edge.", "Spin–orbit coupling splits a degenerate valence top, and can make the holes' density-of-states mass lighter.", "The remaining notes are on the crystal's structure and ground state.", "r²SCAN+rVV10 puts Cu's and Ag's filled d levels too high, so such a compound's gap is typically 0.6 to 1.1 eV too narrow, and can close."], "caution": "Some of these results are doubtful; see the notes after them.", "structure": {"cell": {"a": 5.795, "c": 11.533}, "sites": [["Ag", "1a", 0, 0, 0], ["In", "4m", 0, 0.5, 0.2522], ["Ga", "1b", 0.5, 0.5, 0.5], ["Se", "4n", 0.2401, 0.2401, 0.3986], ["Se", "4n", 0.2731, 0.2731, 0.8795]], "relaxed_in": "r²SCAN+rVV10", "starting_structure": "a calculated one, made by putting other elements into a structure from the Materials Project or the Crystallography Open Database and relaxing it with the learned potential PET-OMat"}, "values": {"electron_mass_mₑ": 0.15, "electron_masses_by_direction_mₑ": {"in the ab plane": 0.14, "along c": 0.18}, "electron_density_of_states_mass_mₑ": 0.14, "effective_density_of_conduction_states_at_300_K_per_cm3": 1.4e+18, "conduction_bottom_at": "Γ", "distance_to_the_next_conduction_band_eV": 1.15, "hole_mass_mₑ": 1.3, "hole_masses_by_direction_mₑ": {"in the ab plane": 0.88, "along c": 37}, "hole_density_of_states_mass_mₑ": 4.6, "effective_density_of_valence_states_at_300_K_per_cm3": 2.5e+20, "valence_top_at": "A", "distance_to_the_next_valence_band_eV": 0.0}, "ground_state": {"method": "r²SCAN+rVV10", "program": "dft", "energy_above_hull_meV_per_atom": 11, "magnetic_order": "none"}, "notes_on_the_results": {"notes": ["Two bands meet at the valence top, to within 5 meV.", "The gap of these bands, 0.74 eV, is well under HSE06's with spin–orbit coupling, 1.29, so a light band's mass is probably too light."], "on_the_method": {"known_error": "These bands' gap is far from HSE06's, which our tests don't cover, and a light band's mass can then be off by a factor of two or more."}}, "run_times": {"this_property": ["r²SCAN+rVV10 single point with band energies, 6 runs (14 atoms, 64 k-points): from 14 s (bands at 24 k-points) to 67 s (bands at 320 k-points) on 16 vCPUs (AMD EPYC), summing to 4.4 min.", "r²SCAN+rVV10 single point with band energies (14 atoms, 64 k-points, bands at 1 k-point): 28 s on 4 vCPUs (AMD EPYC).", "BoltzTraP2, band interpolation and Boltzmann transport (14 atoms, 4 bands, 608 irreducible k-points): 10 s on 4 vCPUs (AMD EPYC).", "Together these used 73 vCPU-minutes."]}}